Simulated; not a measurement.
{"formula": "La2ZnMoO6", "space_group": "P-1", "property": "orbital make-up of the electronic states", "method": {"name": "r²SCAN+U (U = 2.7 eV on Mo), with Löwdin's projections of the states", "program": "our DFT code", "known_error": "In our tests on eleven compounds of Cr to Ni, VASP's U, which acts on other orbitals than our DFT code's, gave the d states 1 to 9 points more of the valence edge, in one made the lowest empty state another band's, and moved the d states' centre up by up to 0.4 eV and the anion's p down by up to 0.6 in the five where those were compared, while another choice of orbitals often changes a share by 10 to 60% of itself."}, "notes": ["Our DFT code projects the states on free atoms' orbitals, made orthogonal by Löwdin's method, and our own script averages over energy, so counts and shares are approximate.", "A shell's centre is the mean energy of the middle 80% of its filled states, over all its element's atoms, and its marks are the means around their 10% and 90% points. Its count includes its share of the bonds, so a formally empty shell has one too.", "What a shell has below the lowest energy that is counted, as in the 2s bands of N, O and F, is left out, so its count can be short.", "In our tests against measurement (in arXiv:1505.05245 and arXiv:2007.11150), r²SCAN put the d states of Zn and Cd 1.6 to 3.2 eV too high.", "Energies are from the valence-band top, and states are counted down to −12 eV, or −17 for Zn 3d. A shell may have gaps between its marks, so its centre is a mean and needn't be a level. Weight in a distant band can pull a mark far out, and the centre too.", "The U lowers the filled states of the shell that it acts on and raises the empty ones, so these figures depend on its size.", "The shares of the highest filled and the lowest empty state are means over any states that are degenerate with them. Those within 0.3 eV can differ, since a flatter band nearby can outweigh that state.", "The rest of the states lies in shells that aren't named, such as most elements' outer s, or in no orbital, as between the atoms. Most metals' empty p shells aren't projected on, so their neighbours' counts and shares take in part of that weight.", "The d shell of La is wide enough to take in part of the neighbours' states, so its weight in the filled states can be too high.", "The f shell of La is empty in the free atom, so its count is mixed in from other states, and its weight in the filled states depends much on the projection.", "r²SCAN puts the empty f levels of La too low, so their share of the lowest empty states can be too high.", "The remaining notes are on the crystal's structure and ground state.", "The gap in r²SCAN+U may be too narrow, but a U on Mo or W can also open a gap in a crystal that is really a metal.", "r²SCAN+U can choose the wrong magnetic order, or give one to a crystal that really has none."], "caution": "The crystal's structure or ground state is in some doubt; see the notes after the results.", "structure": {"cell": {"a": 5.607, "b": 5.625, "c": 5.632, "alpha": 61.05, "beta": 61.48, "gamma": 60.42}, "sites": [["La", "2i", 0.2479, 0.2626, 0.2338], ["Zn", "1a", 0, 0, 0], ["Mo", "1h", 0.5, 0.5, 0.5], ["O", "2i", 0.1852, 0.3127, 0.8015], ["O", "2i", 0.2531, 0.8403, 0.6439], ["O", "2i", 0.3212, 0.6967, 0.1882]], "relaxed_in": "r²SCAN+U (U = 2.7 eV on Mo)", "starting_structure": "a calculated one from the Alexandria database"}, "values": {"filled_shells": {"La 5d": {"electrons_per_atom": 1.2, "centre_eV": -4.02, "lower_mark_eV": -6.0, "upper_mark_eV": -2.1}, "La 4f": {"electrons_per_atom": 0.2, "centre_eV": -3.1, "lower_mark_eV": -5.2, "upper_mark_eV": -1.5}, "Zn 3d": {"electrons_per_atom": 9.9, "centre_eV": -5.49, "lower_mark_eV": -6.4, "upper_mark_eV": -3.0}, "Mo 4d": {"electrons_per_atom": 3.7, "centre_eV": -3.73, "lower_mark_eV": -6.2, "upper_mark_eV": -0.1}, "O 2p": {"electrons_per_atom": 4.9, "centre_eV": -3.54, "lower_mark_eV": -5.9, "upper_mark_eV": -1.9}}, "shares_within_0.3_eV_of_the_valence_band_top_percent": {"Mo 4d": 50, "O 2p": 40, "La 5d": 5, "La 4f": 1, "Zn 3d": 1, "the rest": 3}, "shares_within_0.3_eV_of_the_conduction_band_bottom_percent": {"Mo 4d": 67, "O 2p": 21, "La 5d": 5, "La 4f": 3, "the rest": 4}, "shares_of_the_highest_filled_state_percent": {"Mo 4d": 48, "O 2p": 44, "La 5d": 3, "La 4f": 2, "Zn 3d": 1, "the rest": 3}, "shares_of_the_lowest_empty_state_percent": {"Mo 4d": 69, "O 2p": 18, "La 5d": 7, "La 4f": 3, "the rest": 3}}, "ground_state": {"method": "r²SCAN+U", "program": "our DFT code", "energy_above_hull_meV_per_atom": 27, "magnetic_order": "antiferromagnetic"}, "notes_on_the_results": {"notes": ["The remaining notes are on the crystal's structure and ground state.", "The electrons with a U may settle in several states, and this is the lowest that a search found in this cell."]}, "run_times": {"this_property": ["Our DFT code, r²SCAN+U single point with density of states (20 atoms, 75 k-points, 864-point k-mesh for the density of states, spin-polarised): 2.4 min on 16 vCPUs (AMD EPYC)."]}}